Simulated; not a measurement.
{"formula": "BaSrPd10", "space_group": "Pmmm", "property": "optical response and colour of a metal", "method": {"name": "r²SCAN", "program": "dft", "known_error": "In our tests on 21 metals, its reflectance near 633 nm missed the measured one by 4 percentage points in the median, but by 19 to 28 in copper, TiN and AuAl₂, and in an earlier test by 38 in VN."}, "notes": ["The spectrum is that of independent particles, without local fields or spin–orbit coupling. The free electrons' damping isn't calculated, but taken as 0.1 eV. The transitions between bands are smeared by 0.1 eV, and their lifetimes, which would smooth peaks and dips, are left out.", "A reflectance is a flat surface's at normal incidence, and the colour is that of its mirror reflection in daylight. They and ε are means over polarisations. The film is free-standing and has that mean ε, and the sunlight is AM1.5G. The sphere is far smaller than the wavelength, and a value for a range is a mean over photon energy.", "The lowest plasmon is taken as the first energy at which ε₁ rises through zero with an ε₂ under 2, or under 5 if that zero is sharp. The strongest peak of energy loss can lie far higher."], "values": {"unscreened_plasma_energy_of_free_electrons_eV": 4.21, "least_unscreened_plasma_energy_over_polarisations_eV": 3.75, "polarisation_of_plasmon_and_onset": "along a", "lowest_plasmon_eV": 7.4, "interband_onset_eV": null, "reflectance_percent": {"450 nm": 56, "550 nm": 56, "633 nm": 61, "650 nm": 62}, "permittivity_at_633_nm": {"ε1": -8.1, "ε2": 17}, "interband_ε2": {"0.5 eV": 38, "0.75 eV": 36, "1 eV": 33, "1.25 eV": 36, "1.5 eV": 30, "2 eV": 16, "3 eV": 9.5, "5 eV": 5.1}, "plasmonic_quality_−ε1/ε2_at_633_nm": 0.47, "colour_CIELAB": {"L*": 80, "a*": 3, "b*": 1, "C*": 3}, "sunlight_absorbed_by_an_opaque_piece_percent": 38, "daylight_through_a_10_nm_film_percent": 28, "width_of_hyperbolic_range_eV": 0.0, "absorption_of_a_small_sphere_in_water_um2_per_um3": {"400 to 700 nm": 19, "700 to 1350 nm": 4.6}, "mean_interband_ε2_from_800_to_2500_nm": 34}, "structure": {"cell": {"a": 4.377, "b": 5.472, "c": 9.489}, "sites": [["Ba", "1a", 0, 0, 0], ["Sr", "1g", 0, 0.5, 0.5], ["Pd", "1d", 0.5, 0, 0.5], ["Pd", "1f", 0.5, 0.5, 0], ["Pd", "2q", 0, 0, 0.3369], ["Pd", "2r", 0, 0.5, 0.171], ["Pd", "4v", 0.5, 0.2515, 0.2539]], "relaxed_in": "r²SCAN", "starting_structure": "a calculated one from the Alexandria database"}, "ground_state": {"method": "r²SCAN", "program": "dft", "energy_above_hull_meV_per_atom": 1, "magnetic_order": "none"}, "notes_on_the_results": {"notes": ["The free electrons' plasma energy is 4.21 eV (4.9 along a, 3.8 along b and 3.7 along c). The plasmon is given for light polarised along a, where the crystal conducts best. That polarisation's ε₁ first rises through zero at 0.97 eV, but with an ε₂ of 30 that is too damped to count as a plasmon. The lowest zero that is sharp, or has little loss, is the plasmon at 7.40 eV. By axis, the lowest plasmons are: 7.40 eV (a zero at 0.97 eV is too damped) along a, none under 8 eV along b and none under 8 eV along c.", "For light polarised along a, the ε₂ of the transitions between bands is already over 1 at 0.3 eV, the lowest energy that is looked at, so no onset is given. A clear window, in which it stays under 1 just above the plasmon, is looked for only where the plasmon lies under 5 eV.", "At 633 nm, by axis, ε is −13 + 21i along a, −5.6 + 15i along b and −5.4 + 15i along c. Depending on the polarisation, it reflects 69% along a, 58% along b and 57% along c, a contrast of 11 points by the unrounded values.", "The absorption of a small sphere of it in water has no strong, clear peak between 0.5 and 5 eV, but rises to 93 μm² per μm³ by 5 eV. The sphere's plasmon needs ε₁ near −3.5 and a small ε₂.", "From 7.40 eV to 8 eV, the highest that is looked at, ε₁ is negative for one polarisation and positive for another, and that is the widest of several such stretches. But to count as hyperbolic it has to be larger in size than ε₂ in both, and no such range is 0.05 eV wide. Within that stretch it comes nearest at 7.92 eV, where ε is 0.35 + 1.2i along a, −0.41 + 2.1i along b and −0.55 + 2.0i along c."]}, "run_times": {"this_property": ["r²SCAN single point with independent-particle optics (12 atoms, 240 k-points, 60-point k-mesh for the optics, 229 bands, k·p interpolation between the k-points): 5.7 min on 4 vCPUs (Intel Xeon)."]}}